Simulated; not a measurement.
{"property": "migration barrier of a dopant or an impurity", "host": "LaAlO3", "host_structure": "rhombohedral", "guest": "H", "defect": "interstitial H", "charge": 1, "unpaired_electrons": 0, "choice_of_charge": "A rough first look in r²SCAN tried the charges +1 and −1. This one was taken as the lowest of those over part of the gap. It needn't be the stable one at a given Fermi level.", "definition": "The highest point of the lowest path that was found on which the guest can travel without end in at least one direction, counted from the defect's lowest form (a form is a relaxed local minimum), at a fixed charge and spin. As for diffusion in equilibrium, the path needn't pass through that form, though a guest that starts there has to get out of it first. The guest may take a host atom's site while that atom stays beside it (within 3.3 Å for the lowest form, unless the path has a lower one, and about 4.7 Å on the way, or 0.3 Å more in the larger cell). It leaves out the energy to form the defect, and any trapping at others.", "method": "Plane-wave PAW DFT in our DFT code, on the host's r²SCAN lattice, with the supercell fixed and all atoms free. Forms were relaxed from many starts and joined by climbing-image elastic bands, in r²SCAN at 420 eV, in 80 sites with one mean-value k-point. The search then went on from its low forms and hops in 270 sites with the Γ point. In all it took 84 relaxations and 92 bands in r²SCAN. r²SCAN's barrier is from single points on the deciding structures, at 520 eV with one mean-value k-point. HSE06's adds to each of those the change from r²SCAN to HSE06 in the 80-site cell, where both relaxed the forms and the bands. HSE06 had no search of its own. The barrier has no spin polarisation. Single points at 420 eV, with the searches' k-points, then tested the lowest form and the highest saddle against r²SCAN's triplet and, if that lay under 2.5 eV above, against a start with opposite spins. Warnings about magnetism can come from those. A charged cell has a uniform background, and no correction, which would nearly cancel in a barrier. There is no zero-point, thermal, spin–orbit or added dispersion term.", "known_errors": "Against measured barriers of interstitials, r²SCAN missed 13 in covalent semiconductors, mostly silicon, by 0.11 eV on average (at worst 0.75 too low); 5 of H, Li and He in TiO₂, SnO₂ and In₂O₃ by 0.42 eV on average (at worst 1.15 too low); and 10 loosely measured ones, most in nitrides, by 0.43 eV on average (at worst 1.15 too low). HSE06 did about as well. None was of a halogen or in HfO₂, ZrO₂ or Al₂O₃, and a measured barrier can include trapping or be along a harder direction. The search can miss a lower form or path. A second one, with other random starts and twice the effort, moved 3 of 97 barriers by over 0.1 eV. VASP, on the same structures, came within 0.02 eV of 18 r²SCAN barriers of closed-shell defects in hosts with a gap, on average, and 0.11 at worst.", "migration_barrier_eV": {"r2SCAN": 0.21, "HSE06": 0.23}, "r2SCAN_barrier_is_for_travel": "in all three dimensions, to within about 0.05 eV", "directions": {"about": "These are r²SCAN's as relaxed, and those by extent count from form A. Directions and planes are in the conventional cell, and stand for their equivalents, which together may span more dimensions than one path does. All but the lowest had a lighter search, and so are upper bounds.", "r2SCAN_barriers_by_extent_of_travel_eV": {"along [0 0 1]": 0.22, "in all three dimensions": 0.23}}, "path": {"about": "Structures and energies here are r²SCAN's as relaxed, before the final single points, and energies count from form A. A letter stands for all of a form's copies by symmetry, and a hop may be taken either way. Up to five of the lowest forms are listed, with those on the path. Other atoms than those named may lie well off their sites.", "forms": {"A": {"r2SCAN_energy_eV": 0.0, "is": "H 0.9 Å from a site of O. Nearest to the guest are 1 O at 0.98 Å and 1 O at 1.68 Å."}, "B": {"r2SCAN_energy_eV": 0.02, "is": "H 0.9 Å from a site of O. Nearest to the guest are 1 O at 0.98 Å and 1 O at 1.74 Å."}, "C": {"r2SCAN_energy_eV": 0.07, "is": "H 0.7 Å from a site of O. Nearest to the guest are 1 O at 0.98 Å and 1 O at 1.69 Å."}, "D": {"r2SCAN_energy_eV": 0.08, "is": "H 0.7 Å from a site of O. Nearest to the guest are 1 O at 0.98 Å and 1 O at 1.75 Å."}, "E": {"r2SCAN_energy_eV": 0.1, "is": "H 0.9 Å from a site of O. Nearest to the guest are 1 O at 0.99 Å and 1 O at 1.64 Å."}}, "hops": [{"hop": 1, "between": ["A", "C"], "largest_moves": "H by 1.2 Å", "r2SCAN_energies_along_it_eV": [0.0, 0.2, 0.1, 0.09, 0.07]}, {"hop": 2, "between": ["C", "C"], "largest_moves": "H by 1.2 Å", "r2SCAN_energies_along_it_eV": [0.07, 0.05, 0.22, 0.05, 0.07]}, {"hop": 3, "between": ["A", "B"], "largest_moves": "H by 0.5 Å", "r2SCAN_energies_along_it_eV": [0.0, 0.0, 0.02, 0.02, 0.02]}, {"hop": 4, "between": ["B", "B"], "largest_moves": "H by 1.2 Å", "r2SCAN_energies_along_it_eV": [0.02, 0.22, 0.08, 0.01, 0.02], "is_the_highest": true}], "a_sequence_of_hops_that_repeats": [1, 2, 1, 3, 4, 3], "at_the_highest_saddle": "Nearest to the guest are 1 O at 0.95 Å."}, "r2SCAN_as_relaxed_by_sites_in_the_supercell_eV": {"80": 0.23, "270": 0.21, "80, for the larger cell's form and saddle": 0.22}, "structures": {"about": "The cells are the host's r²SCAN ones. The atoms are those within 4.5 Å of the guest, in Å from it, as r²SCAN relaxed them. The saddle needn't lie beside the lowest form.", "space_group": "R-3c (167)", "conventional_cell_ang": [[5.368, 0.0, 0.0], [-2.684, 4.649, 0.0], [0.0, 0.0, 13.11]], "supercell_ang": [[-8.052, -4.649, 13.11], [-8.052, 4.649, -13.11], [0.0, -9.297, -13.11]], "lowest_form": ["H 0.00 0.00 0.00", "O -0.44 0.54 -0.69", "O -0.19 -0.92 1.40", "Al -1.84 -0.43 0.50", "O 2.19 0.24 -0.59", "La 1.08 1.27 1.66", "Al 1.05 1.19 -1.77", "La 1.05 -2.05 -0.69", "O -1.55 -1.92 -0.63", "O -1.87 1.17 1.52", "O 0.85 -0.38 -2.83", "O 1.15 2.71 -0.63", "O 2.47 -1.30 1.59", "O -3.15 0.23 -0.62", "La -1.73 2.78 -0.63", "La -1.71 -0.41 -2.86", "Al 1.00 -1.91 2.61", "O -0.25 2.07 -2.82", "O -2.93 -1.33 1.61", "Al 3.66 -0.38 0.45", "O -0.26 3.36 1.56", "O 0.86 -3.46 1.51", "O 1.13 -0.37 3.72", "O -0.25 -2.84 -2.80", "O 3.56 1.18 1.54", "La -1.70 -0.36 3.75", "O 2.46 1.81 -2.80", "Al -1.70 2.72 2.63", "O -0.44 1.81 3.74", "La -1.69 -3.52 1.54", "Al -1.69 -3.48 -1.73", "O 3.80 -1.95 -0.64", "Al 1.00 4.27 0.45", "O -2.93 1.80 -2.78", "O -0.48 -2.53 3.64", "O -0.43 -4.39 -0.63", "Al 0.99 -1.93 -3.92"], "highest_saddle": ["H 0.00 0.00 0.00", "O -0.62 -0.71 -0.13", "Al 1.00 -1.36 1.08", "O 2.05 -0.35 -0.16", "O 0.70 0.30 1.98", "La 0.99 2.03 -0.12", "Al -1.86 0.33 -1.26", "O -1.58 1.78 -0.06", "O -0.33 0.92 -2.22", "La -1.82 0.31 2.12", "La 0.93 -1.28 -2.34", "O 1.08 -2.84 -0.05", "O -0.31 -2.18 2.12", "O -3.24 -0.34 -0.16", "O -1.96 -1.22 -2.33", "La -1.83 -2.91 -0.10", "O -0.34 2.79 2.09", "O 2.35 1.24 -2.30", "O 2.39 -1.86 2.10", "Al 0.90 1.84 3.15", "Al 3.57 0.30 -1.20", "Al -1.77 3.38 0.98", "Al 0.91 1.84 -3.38", "O 2.33 2.51 2.09", "O -3.03 1.27 -2.31", "O -3.01 -1.88 2.05", "O -0.36 -3.41 -2.26", "O 3.71 1.84 -0.08", "La 3.61 0.32 2.09", "O 0.77 3.42 -2.30", "O -0.50 4.28 -0.13", "O 3.44 -1.24 -2.31", "O -0.53 1.18 4.23", "O -3.03 2.50 2.10", "La -1.78 3.42 -2.30"]}, "warnings_in_any_run_including_those_set_aside": {"cutoff_below_recommended": "The cutoff of 420 eV is below the recommended 500 eV.", "barrier_in_doubt": "The path is highest at an end point, so it has no barrier, to the accuracy of force_tolerance.", "neb_end_point": "The last end point is at least 0.006 eV higher than another geometry on the same side of the energy maximum, so the barrier from this end point is underestimated.", "lost_moment": "An atom or the cell lost its initial magnetic moment."}, "run_times": ["a first look at one charge, with several r²SCAN relaxations side by side, in our DFT code (81 atoms): 77 s on 16 vCPUs (AMD EPYC).", "a stretch of the search, which is many r²SCAN relaxations and elastic bands, in our DFT code, 3 runs (81 to 271 atoms): 2,508 to 6,977 s each on 16 vCPUs (AMD EPYC).", "r²SCAN single point, in our DFT code, 2 runs (81 atoms): 15 to 18 s each on 16 vCPUs (AMD EPYC).", "r²SCAN single point, at the higher cutoff and on the finer mesh, in our DFT code, 8 runs (271 atoms): 92 to 123 s each on 16 vCPUs (AMD EPYC).", "relaxations in r²SCAN and then in HSE06, in our DFT code, 3 runs (81 atoms): 56 to 74 s each on 16 vCPUs (AMD EPYC).", "elastic bands in r²SCAN and then in HSE06, with their ends' relaxations, in our DFT code, 5 runs (81 atoms): 247 to 448 s each on 16 vCPUs (AMD EPYC).", "HSE06 single point, in our DFT code (81 atoms): 60 s on 16 vCPUs (AMD EPYC).", "r²SCAN single points that test a closed shell against spin-polarised states, in our DFT code, 3 runs (81 to 271 atoms): 44 to 219 s each on 16 vCPUs (AMD EPYC)."]}